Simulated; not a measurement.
{"property": "migration barrier of a dopant or an impurity", "host": "ZrO2", "host_structure": "monoclinic", "guest": "Cr", "defect": "interstitial Cr", "charge": 3, "unpaired_electrons": 3, "choice_of_charge": "A rough first look in r²SCAN tried the charges +3, +2, +1 and 0. This one was taken as the lowest of those over part of the gap. It needn't be the stable one at a given Fermi level.", "definition": "The highest point of the lowest path that was found on which the guest can travel without end in at least one direction, counted from the defect's lowest form (a form is a relaxed local minimum), at a fixed charge and spin. As for diffusion in equilibrium, the path needn't pass through that form, though a guest that starts there has to get out of it first. The guest may take a host atom's site while that atom stays beside it (within 3.3 Å for the lowest form, unless the path has a lower one, and about 4.7 Å on the way, or 0.3 Å more in the larger cell). It leaves out the energy to form the defect, and any trapping at others.", "method": "Plane-wave PAW DFT in our DFT code, on the host's r²SCAN lattice, with the supercell fixed and all atoms free. Forms were relaxed from many starts and joined by climbing-image elastic bands, in r²SCAN at 420 eV, in 96 sites with one mean-value k-point. The search then went on from its low forms and hops in 240 sites with the Γ point. In all it took 164 relaxations and 125 bands in r²SCAN. r²SCAN's barrier is from single points on the deciding structures, at 520 eV with one mean-value k-point. HSE06's adds to each of those the change from r²SCAN to HSE06 in the 96-site cell, where both relaxed the forms and the bands. HSE06 had no search of its own. The number of unpaired electrons was held, and a path on which it changes could be lower. A charged cell has a uniform background, and no correction, which would nearly cancel in a barrier. There is no zero-point, thermal, spin–orbit or added dispersion term.", "known_errors": "Against measured barriers of interstitials, r²SCAN missed 13 in covalent semiconductors, mostly silicon, by 0.11 eV on average (at worst 0.75 too low); 5 of H, Li and He in TiO₂, SnO₂ and In₂O₃ by 0.42 eV on average (at worst 1.15 too low); and 10 loosely measured ones, most in nitrides, by 0.43 eV on average (at worst 1.15 too low). HSE06 did about as well. None was of a halogen or in HfO₂, ZrO₂ or Al₂O₃, and a measured barrier can include trapping or be along a harder direction. The search can miss a lower form or path. A second one, with other random starts and twice the effort, moved 3 of 97 barriers by over 0.1 eV. VASP, on the same structures, came within 0.02 eV of 18 r²SCAN barriers of closed-shell defects in hosts with a gap, on average, and 0.11 at worst.", "migration_barrier_eV": {"r2SCAN": 2.28, "HSE06": 2.22}, "r2SCAN_barrier_is_for_travel": "along [1 0 1]", "directions": {"about": "These are r²SCAN's as relaxed, and those by extent count from form A. Directions and planes are in the conventional cell, and stand for their equivalents, which together may span more dimensions than one path does. All but the lowest had a lighter search, and so are upper bounds.", "r2SCAN_barriers_by_extent_of_travel_eV": {"along [1 0 1]": 2.29, "in all three dimensions": 2.9}}, "path": {"about": "Structures and energies here are r²SCAN's as relaxed, before the final single points, and energies count from form A. A letter stands for all of a form's copies by symmetry, and a hop may be taken either way. Up to five of the lowest forms are listed, with those on the path. Other atoms than those named may lie well off their sites.", "forms": {"A": {"r2SCAN_energy_eV": 0.0, "is": "Cr between the sites. Nearest to the guest are 5 O at 1.90 to 1.99 Å."}, "B": {"r2SCAN_energy_eV": 0.16, "is": "Cr between the sites. Nearest to the guest are 6 O at 1.88 to 2.12 Å."}, "C": {"r2SCAN_energy_eV": 1.03, "is": "Cr 0.8 Å from a site of Zr, with a displaced Zr atom 2.5 Å from it. Nearest to the guest are 4 O at 1.80 to 2.05 Å."}, "D": {"r2SCAN_energy_eV": 1.48, "is": "Cr between the sites, with a displaced Zr atom 2.9 Å from it. Nearest to the guest are 5 O at 1.84 to 2.01 Å."}, "E": {"r2SCAN_energy_eV": 1.75, "is": "Cr between the sites. Nearest to the guest are 6 O at 1.86 to 2.11 Å."}, "F": {"r2SCAN_energy_eV": 1.84, "is": "Cr between the sites. Nearest to the guest are 6 O at 1.89 to 2.21 Å."}, "G": {"r2SCAN_energy_eV": 2.06, "is": "Cr between the sites. Nearest to the guest are 6 O at 1.83 to 2.13 Å."}}, "hops": [{"hop": 1, "between": ["B", "A"], "largest_moves": "Cr by 1.0 Å", "r2SCAN_energies_along_it_eV": [0.16, 0.38, 0.66, 0.22, 0.0]}, {"hop": 2, "between": ["B", "G"], "largest_moves": "Cr by 1.0 Å", "r2SCAN_energies_along_it_eV": [0.16, 0.62, 1.51, 2.08, 2.06]}, {"hop": 3, "between": ["C", "G"], "largest_moves": "Cr by 1.6 Å and Zr by 1.5 Å", "r2SCAN_energies_along_it_eV": [1.03, 1.42, 1.5, 1.6, 1.87, 2.2, 2.06]}, {"hop": 4, "between": ["C", "F"], "largest_moves": "Cr by 2.7 Å", "r2SCAN_energies_along_it_eV": [1.03, 1.4, 2.03, 2.05, 2.08, 2.29, 2.06, 1.84], "is_the_highest": true, "its_moments_or_occupations_change_on_the_way": true}, {"hop": 5, "between": ["B", "F"], "largest_moves": "Zr by 1.3 Å", "r2SCAN_energies_along_it_eV": [0.16, 0.4, 1.3, 1.95, 1.84]}, {"hop": 6, "between": ["A", "A"], "largest_moves": "Cr by 0.4 Å", "r2SCAN_energies_along_it_eV": [0.0, 0.0, 0.0, 0.0, 0.0]}], "a_sequence_of_hops_that_repeats": [1, 2, 3, 4, 5, 1, 6], "at_the_highest_saddle": "Nearest to the guest are 6 O at 1.85 to 2.29 Å."}, "r2SCAN_as_relaxed_by_sites_in_the_supercell_eV": {"96": 2.35, "240": 2.29, "96, for the larger cell's form and saddle": 2.35}, "structures": {"about": "The cells are the host's r²SCAN ones. The atoms are those within 4.5 Å of the guest, in Å from it, as r²SCAN relaxed them. The saddle needn't lie beside the lowest form.", "space_group": "P2_1/c (14)", "conventional_cell_ang": [[5.154, 0.0, 0.0], [0.0, 5.226, 0.0], [-0.872, 0.0, 5.259]], "supercell_ang": [[-3.41, 10.451, -10.518], [3.41, 10.451, 10.518], [14.59, 0.0, 5.259]], "lowest_form": ["Cr 0.00 0.00 0.00", "O 0.72 -1.57 -0.80", "O 0.12 0.89 -1.69", "O 0.24 -0.71 1.76", "O -0.35 1.71 0.82", "O -1.77 -0.92 0.07", "Zr -1.78 0.40 1.83", "O 2.39 1.27 -0.08", "Zr 2.13 -0.14 -1.68", "Zr -1.15 2.59 -1.06", "Zr 1.50 -2.38 1.15", "O -2.73 1.43 0.00", "Zr -1.06 -2.77 -1.11", "O -1.70 -1.25 -2.50", "O 3.05 -1.20 0.10", "O -0.27 -3.36 0.83", "Zr 1.43 2.95 1.15", "O 2.06 1.45 2.54", "Zr -3.29 -0.06 -1.51", "O 0.62 3.55 -0.77", "O 1.16 -0.76 -3.44", "O -0.79 1.02 3.51", "O -2.16 1.46 -2.68", "Zr -0.62 0.29 -3.71", "Zr 1.00 -0.09 3.78", "O 2.53 -1.25 2.76", "Zr 3.66 0.30 1.56", "O -2.63 -1.22 2.79", "O 2.99 1.44 -2.74", "O -3.22 1.53 2.67"], "highest_saddle": ["Cr 0.00 0.00 0.00", "O 0.08 -1.32 1.30", "O -1.51 1.03 0.51", "O 0.86 -1.08 -1.39", "O 0.66 1.36 1.38", "O 1.09 1.36 -1.19", "O -1.77 -1.34 -0.57", "Zr -0.82 0.33 2.61", "Zr -0.38 2.73 -0.21", "Zr -0.31 -2.85 -0.18", "Zr 2.78 0.15 -0.92", "Zr 0.01 0.38 -2.98", "O -1.13 1.86 -2.13", "Zr -3.30 -0.10 0.24", "O -2.54 -0.72 2.16", "O 2.66 -0.77 2.28", "O 3.11 -1.74 -0.45", "O -1.61 -0.81 -3.21", "O 3.74 1.00 0.54", "Zr 1.52 -2.24 2.85", "O -0.10 -1.14 3.91", "O 0.84 -3.78 1.43", "O -1.08 -3.40 -2.08", "Zr 2.34 -2.46 -2.43", "O -1.97 1.87 3.18", "O 0.35 4.01 1.22", "O -2.12 3.61 -0.47", "O 1.27 -3.86 -1.21", "O -3.91 1.38 -1.18", "Zr 1.47 2.91 2.85", "Zr -2.79 -2.28 -2.43", "O 0.38 1.40 4.10", "O 0.75 4.09 -1.42", "O 1.23 -1.25 -4.04", "O 1.66 1.50 -3.81", "O 3.41 -0.65 -2.84"]}, "warnings_in_any_run_including_those_set_aside": {"cutoff_below_recommended": "The cutoff of 420 eV is below the recommended 500 eV.", "changed_orbitals": "An atom's p, d or f electrons moved to other orbitals or atoms between two SCF runs.", "changed_spin": "The magnetic moment of an atom or the cell changed by 0.2 Bohr magnetons between two SCF runs.", "barrier_in_doubt": "The path is highest at an end point, so it has no barrier, to the accuracy of force_tolerance.", "neb_electronic_states": "The barrier may be based on energies from two different electronic states.", "neb_end_point": "The first end point is at least 2.540 eV higher than another geometry on the same side of the energy maximum, so the barrier from this end point is underestimated."}, "run_times": ["a first look at one charge, with several r²SCAN relaxations side by side, in our DFT code (97 atoms): 1,042 s on 16 vCPUs (AMD EPYC).", "a stretch of the search, which is many r²SCAN relaxations and elastic bands, in our DFT code, 8 runs (97 to 241 atoms): 409 to 6,747 s each on 16 vCPUs (AMD EPYC).", "r²SCAN single point, in our DFT code, 4 runs (97 atoms): 23 to 52 s each on 16 vCPUs (AMD EPYC, Intel Xeon).", "r²SCAN single point, at the higher cutoff and on the finer mesh, in our DFT code, 4 runs (241 atoms): 124 to 186 s each on 16 vCPUs (AMD EPYC).", "relaxations in r²SCAN and then in HSE06, in our DFT code, 2 runs (97 atoms): 204 to 254 s each on 16 vCPUs (AMD EPYC).", "elastic bands in r²SCAN and then in HSE06, with their ends' relaxations, in our DFT code, 2 runs (97 atoms): 1,879 to 2,086 s each on 16 vCPUs (AMD EPYC).", "HSE06 single point, in our DFT code (97 atoms): 165 s on 16 vCPUs (AMD EPYC)."]}